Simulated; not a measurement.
{"formula": "Na2InPuBr8", "space_group": "P2/m", "property": "relaxed structure and formation energy", "method": {"name": "r²SCAN+U (U = 1 eV on Pu)", "program": "dft", "known_error": "On 18 oxides and halides of Np and Pu in our tests, each left out of the fit of its elements' energies, it missed measured formation enthalpies by 0.04 eV per atom on average, but, partly against estimated enthalpies, it put some halides 0.05 to 0.27 too low."}, "notes": ["A learned potential took the relaxation's first steps, and DFT finished it. No distortion of lower symmetry was looked for, except any that an order of spins or orbitals brings, so the crystal may be unstable against one.", "The values with spin–orbit coupling rest on a further run, with no atom moved and the spins started along c. All the others leave it out.", "The hull is built from a list of measured and predicted phases of these elements, in the same method. Most of those were relaxed by a learned potential and then loosely by DFT, which in a few left the potential's cell as it was.", "The energies of the metals with a U, and of O₂, F₂ and Cl₂, each have a shift that is fitted to measured formation enthalpies.", "The density takes Pu's mass number as 244.", "A label such as Br1 counts that element's sites, in the structure's order.", "The formation energy is relative to bcc Na, tetragonal In, Pu's fitted energy and solid Br₂.", "Our list of phases has no other structure of this formula, so none was compared.", "The moments on plutonium are the spins alone, without the orbital moment, which opposes the spin and is usually as large or larger. The real moments on plutonium, and their order, may be quite different, or they may vanish. With five 5f electrons plutonium's real moment is about 1 μB at most, and with six it is zero, so a larger spin here doesn't mean a larger real moment.", "Plutonium has no stable isotope, so this crystal is radioactive.", "Its gap is called direct or indirect in the zone of the magnetic cell, which is twice as large as the crystal's primitive cell and folds its bands.", "The formation energy isn't corrected for spin–orbit coupling.", "In our tests on NpO₂ and PuO₂, the gap in r²SCAN+U was 0.9 to 1.4 eV too narrow (against the measured gaps in McCleskey et al., J. Appl. Phys. 113, 013515, 2013).", "With spin–orbit coupling a gap in r²SCAN+U is usually too narrow, so it needn't be nearer the real one than the gap without.", "r²SCAN+U can choose the wrong magnetic order, or give one to a crystal that really has none."], "caution": "Some of these results are doubtful; see the notes after them.", "values": {"formation_energy_eV_per_atom": -1.569, "energy_above_hull_meV_per_atom": 36, "band_gap_eV": 2.0, "gap_is_direct": true, "least_direct_gap_eV": 2.0, "density_g_per_cm3": 4.46, "volume_Å3_per_atom": 32.4, "magnetic_order": "antiferromagnetic", "kind_of_order_is_decided_in_this_method": false, "net_moment_μB_per_formula_unit": 0.0, "band_gap_with_spin_orbit_eV": 1.58, "dimensions_of_bonding": 3, "is_polar": false, "nearest_neighbours_Å": {"In–Br": 2.63, "Pu–Br": 2.82, "Na–Br": 2.88}, "neighbours": {"Na": "6 Br (2 at 2.88, 2 at 2.93 and 2 at 3.09 Å) [NaBr₆ octahedron, angles 81 to 95°]", "In": "6 Br (2 at 2.63 and 4 at 2.75 Å) [InBr₆ octahedron, angles 86 to 94°]", "Pu": "6 Br (2 at 2.82 and 4 at 2.94 Å) [PuBr₆ octahedron, angles 79 to 101°]", "Br1": "1 In at 2.63 Å and 2 Na at 2.93 Å", "Br2": "1 Pu at 2.82 Å and 2 Na at 2.88 Å", "Br3": "1 In at 2.75 Å, 1 Pu at 2.94 Å and 1 Na at 3.09 Å"}, "lowest_mixture_of_other_formulas": [{"formula": "InBr3", "space_group": "C2/m", "share_of_atoms": 0.333, "formation_energy_eV_per_atom": -1.024, "structure_is_from": "the Materials Project"}, {"formula": "NaBr", "space_group": "Fm-3m", "share_of_atoms": 0.333, "formation_energy_eV_per_atom": -1.807, "structure_is_from": "the Materials Project"}, {"formula": "PuBr3", "space_group": "C2/m", "share_of_atoms": 0.333, "formation_energy_eV_per_atom": -1.983, "structure_is_from": "the Materials Project"}], "energy_above_that_mixture_meV_per_atom": 36}, "structure": {"cell": {"a": 6.625, "b": 8.552, "c": 6.876, "beta": 93.58}, "sites": [["Na", "2i", 0, 0.2439, 0], ["In", "1g", 0.5, 0, 0.5], ["Pu", "1h", 0.5, 0.5, 0.5], ["Br", "2m", 0.2608, 0, 0.1803], ["Br", "2n", 0.2398, 0.5, 0.1596], ["Br", "4o", 0.2728, 0.2351, 0.651]], "relaxed_in": "r²SCAN+U (U = 1 eV on Pu)", "before_relaxation": {"source": "a calculated one from the Alexandria database", "space_group": "P2/m", "cell": {"a": 6.758, "b": 8.648, "c": 6.981, "beta": 94.75}, "sites": [["Na", "2i", 0, 0.2447, 0], ["In", "1g", 0.5, 0, 0.5], ["Pu", "1h", 0.5, 0.5, 0.5], ["Br", "2m", 0.2574, 0, 0.1797], ["Br", "2n", 0.2381, 0.5, 0.1643], ["Br", "4o", 0.2809, 0.2383, 0.6484]]}}, "notes_on_the_results": {"notes": ["The lowest orders that were compared lie within 1 meV per magnetic atom of each other, so in this method the crystal would order only below about 10 K, if at all, unless other pairs of spins couple more strongly.", "Through its 6 Br, Na shares edges with 2 Na, and corners with 4 In and 4 Pu. Through its 6 Br, In shares edges with 2 Pu, and corners with 8 Na. Through its 6 Br, Pu shares edges with 2 In, and corners with 8 Na.", "The magnetic order is undecided, since the lowest states are too close to rank with confidence.", "Occupations of the f shells' natural orbitals, out of 1 for each spin, with U = 1 eV on Pu: Pu, majority 1.00 × 3, 0.99 × 2, 0.09, 0.06 and minority 0.05, 0.04, 0.03, 0.01 × 3, 0.00. These 5f orbitals are found without spin–orbit coupling, which would mix them, so the real states are combinations of them.", "The electrons with a U may settle in several states, and this is the lowest that a search found in this cell."]}, "run_times": {"relaxation_and_ground_state": ["The learned potential PET-OMat, first guess at the structure, which DFT may not use (12 atoms): 10 s on 4 vCPUs (AMD EPYC).", "r²SCAN+U single point, 9 runs (spin-polarised): from 37 s (12 atoms, 36 k-points, light settings) to 71 s (24 atoms, 8 k-points, light settings) on 4 vCPUs (Intel Xeon), summing to 8.4 min.", "r²SCAN+U single point, 10 runs (spin-polarised): from 10 s (24 atoms, 18 k-points, light settings) to 69 s (12 atoms, 96 k-points) on 16 vCPUs, summing to 4.6 min.", "r²SCAN+U search for the lowest filling of the orbitals, 2 runs (spin-polarised, light settings): 36 s (12 atoms, 8 k-points) and 60 s (24 atoms, 5 k-points) on 4 vCPUs (Intel Xeon).", "r²SCAN+U relaxation (12 atoms, 24 k-points, spin-polarised, 8 steps): 90 s on 16 vCPUs (Intel Xeon).", "r²SCAN+U single point with band energies, 3 runs (24 atoms, spin-polarised): from 42 s (12 k-points, bands at 11 k-points) to 1.8 min (54 k-points, bands at 40 k-points) on 16 vCPUs (Intel Xeon), summing to 4.2 min.", "r²SCAN+U+SOC single point with band energies (24 atoms, 12 k-points, bands at 11 k-points): 7.0 min on 16 vCPUs (Intel Xeon).", "r²SCAN+U+SOC single point with band energies (24 atoms, 12 k-points, with a search for the band edges over many further k-points): 39 min on 32 vCPUs (Intel Xeon).", "Together these used 26 vCPU-hours."]}}